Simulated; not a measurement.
{"formula": "SrGe2", "space_group": "Pnma", "property": "Bader charges", "method": {"name": "r²SCAN, with Bader's analysis of the density", "program": "our DFT code", "known_error": "In our tests on over 100 crystals, our DFT code's and VASP's mean charges of an element differed by 0.01 e in the median, and by about 0.3 e at most, in perchlorates, where our DFT code's match a calculation with all the electrons."}, "notes": ["Sites are numbered by element in the order of the structure's list, and are given only where an element's atoms differ by 0.05 e or more.", "A Bader charge is not an oxidation state: in a salt it's usually smaller, and in an alloy it also counts how the atoms share the space.", "Our own script averages the atoms' charges, and gives any maximum of the density on a bond between two like atoms of a non-metal or metalloid to those atoms.", "The remaining notes are on the crystal's structure and ground state.", "A real form can lie above another if it is made at high pressure or temperature. DFT can also misrank two forms, as r²SCAN puts rutile above anatase, and hcp Co above bcc."], "values": {"mean_charges_e": {"Sr": 1.43, "Ge": -0.72}, "charges_of_unlike_sites_e": {"Ge1": -0.8, "Ge2": -0.52, "Ge3": -0.77}, "mean_basin_volumes_Å3": {"Sr": 20.6, "Ge": 30.4}}, "structure": {"cell": {"a": 8.783, "b": 6.586, "c": 11.247}, "sites": [["Sr", "4c", 0.0139, 0.25, 0.1964], ["Sr", "4c", 0.3489, 0.25, 0.9063], ["Ge", "4c", 0.199, 0.25, 0.4538], ["Ge", "4c", 0.436, 0.25, 0.5892], ["Ge", "8d", 0.1966, 0.0573, 0.6485]], "relaxed_in": "r²SCAN", "starting_structure": "a calculated one from the Materials Project"}, "ground_state": {"method": "r²SCAN", "program": "our DFT code", "energy_above_hull_meV_per_atom": 16, "magnetic_order": "none"}, "notes_on_the_results": {"notes": ["The remaining notes are on the crystal's structure and ground state.", "The crystal lies 16 meV per atom above another structure of this formula, a measured one (COD 7221212) in space group P-3m1.", "At its size, the gap in r²SCAN is typically 20 to 40% too narrow, by our tests, and can be under half the real one."]}, "run_times": {"this_property": ["Our DFT code, r²SCAN single point with Bader charges (24 atoms, 72 k-points): 25 s on 16 vCPUs (AMD EPYC)."]}}